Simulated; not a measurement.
{"property": "XPS core-level shifts at a defect", "host": "bulk hexagonal BN", "formula": "BN", "space_group": "P6_3/mmc", "defect": "Be on a site of B next to O on a site of N", "symbol": "Be_B–O_N(0)", "charge": 0, "series": ["Core-level shifts of Be in bulk hexagonal BN", "Core-level shifts of O in bulk hexagonal BN", "Core-level shifts of the host's atoms around a guest on a site of B next to O on a site of N in bulk hexagonal BN"], "method": "Every value is calculated by DFT, and not measured, in the plane-wave PAW program VASP 6.6.1. The cell has 168 sites, on the measured lattice (Wyckoff, Crystal Structures, volume 1, 1963), with one mean-value k-point, a cutoff of 410 eV and the PAW files B_GW, Be_GW, N and O. The start is the lowest state of this charge in an earlier search of many sites, shapes and spins, in r²SCAN and HSE06. Its relaxation is in the meta-GGA r²SCAN, as a closed shell. That state's bonds, charges and core levels are used to choose at most three atoms, within 5.5 Å of the defect. On that structure, r²SCAN, the screened hybrid HSE06 and the GGA PBEsol give each one's binding energy as the difference of two total energies (ΔSCF), without and with a whole core hole. Its electron leaves the cell, the valence electrons relax, and the atoms and the other core electrons are held. The hole has no spin, and there is no spin–orbit coupling. Such an energy holds a constant of the PAW file, so only its shift is given, from a reference in the same supercell. Our own code aligns each cell with the perfect one by its far atoms' core levels, and takes out the potential of a charged defect's images, as Kumagai and Oba's point charges (Phys. Rev. B 89, 195205) in the crystal's calculated static permittivity. Bader charges are from critic2, with the smooth valence density summed in the whole density's basins, so they can differ from all-electron ones. The warm-ups start from neutral atoms' density, which in a charged cell draws a harmless warning from VASP's mixer (BRMIX).", "definitions": "A positive shift is to a higher binding energy. It's that between two peaks of one sample, with one Fermi level, in the limit of few defects. A defect that moves the Fermi level also moves all the peaks together, which isn't counted. A charged defect's own potential is counted, with no screening by free carriers or by a nearby defect of the other sign. The initial-state part is from the Kohn–Sham core level in the ground state, and the screening part is the rest, which is negative where the electrons screen the hole better than at the reference. The final state is the one that an SCF with a closed shell reached, and there are no satellites, widths or intensities. Few atoms lie beside a dilute defect, so a shift doesn't show that its peak could be seen. A small v is a vacancy.", "lab_check": "This method missed its lab check, whose mark was a mean miss of 25%. On 36 shifts of a host's atom with one or two known bonds changed, r²SCAN's mean miss was 0.63 eV, or 56% of the measured shifts' mean size (59% in HSE06 and 52% in PBEsol). Of the 34 that were measured at 0.3 eV or more, it gave 33 the right sign and 1 almost no shift, but it gave the smaller shift of Si–H in silicon the wrong sign. All are lines of O, C, Si, Ge or As, so no metal's line was checked, and none was measured at a lone defect in a bulk crystal. They are of the same bond at a surface, at an interface or in a film, where its strain, screening and charge differ. Our shift was too large in 13 of the 14 where our defect was charged (mostly O–H), and too small in 15 of the 22 where it was neutral. On 6 shifts between two forms of a guest, mostly in heavily doped or implanted samples, r²SCAN's mean miss was 2.55 eV (89%), with every sign right. Most of that miss is from two shifts in SiO₂ between forms of opposite charge, which it made about 2.5 times too large.", "known_error": "In our tests in r²SCAN, a cell about twice as large moved 35 shifts at 16 charged defects by a mean 0.02 eV (1.5% of their mean size) and at most 0.08, and 12 shifts at 6 neutral ones by a mean 0.04 eV (6%) and at most 0.15, at a deep defect in silicon. A cutoff of 600 eV with harder PAW files for the light elements moved 20 shifts by a mean 0.01 eV (0.7%). Like atoms' core levels in the perfect cells differ by up to 0.04 eV, and mostly by under 0.01, so a shift of under 0.1 eV means little. Searching 61 defects again, with three times the random moves, found a lower state at 7 of their 183 stable charges (4%).", "notes": ["For Be 1s, r²SCAN's initial-state shifts are rough, and so are its screening parts. The whole shifts aren't affected.", "In our test on one pair of gas molecules, the frozen core of this PAW file for B made the B 1s shift 7% larger than all-electron ΔSCF's in PySCF."], "lines": [{"line": "Be 1s", "atom": "Be1", "which": "the defect's own Be", "neighbours_in_r²SCAN": "2 N at 1.53 Å and 1 O at 1.58 Å", "Bader_charge_in_r²SCAN_e": 1.67, "against": "the line of Be_B(-1) in the same crystal", "shift_eV": {"r²SCAN": 2.48, "HSE06": 2.52, "PBEsol": 2.4}, "agreement_between_methods": "The three methods agree on the sign. They span 0.12 eV, or 5% of their mean size.", "alignment_and_images_included_in_r²SCAN_eV": 0.69, "reference_sites_in_r²SCAN": [{"neighbours": "3 N at 1.55 Å", "Bader_charge_e": 1.66}]}, {"line": "O 1s", "atom": "O2", "which": "the defect's own O", "neighbours_in_r²SCAN": "2 B at 1.44 Å and 1 Be at 1.58 Å", "Bader_charge_in_r²SCAN_e": -1.65, "against": "the line of O_N(+1) in the same crystal", "shift_eV": {"r²SCAN": -2.02, "HSE06": -2.07, "PBEsol": -1.98}, "agreement_between_methods": "The three methods agree on the sign. They span 0.09 eV, or 4% of their mean size.", "parts_in_r²SCAN_eV": {"initial_state": -2.24, "screening": 0.22}, "alignment_and_images_included_in_r²SCAN_eV": -0.68, "reference_sites_in_r²SCAN": [{"neighbours": "3 B at 1.49 Å", "Bader_charge_e": -1.62}]}, {"line": "B 1s", "atom": "B4", "which": "the B whose bonds the defect changes most, or one of several such, which is on or near a site of its own, 1.4 Å from the nearest part of the defect", "neighbours_in_r²SCAN": "2 N at 1.42 to 1.43 Å and 1 O at 1.44 Å", "Bader_charge_in_r²SCAN_e": 2.25, "against": "the line of B in the perfect crystal", "shift_eV": {"r²SCAN": 1.37, "HSE06": 1.4, "PBEsol": 1.29}, "agreement_between_methods": "The three methods agree on the sign. They span 0.11 eV, or 8% of their mean size.", "parts_in_r²SCAN_eV": {"initial_state": 1.27, "screening": 0.1}, "alignment_and_images_included_in_r²SCAN_eV": 0.01, "reference_sites_in_r²SCAN": [{"neighbours": "3 N at 1.45 Å", "Bader_charge_e": 2.22}]}], "structure_in_r²SCAN": {"shape": "One Be lies on a 3-fold site of B, with 2 N at 1.53 Å and 1 O at 1.58 Å. One O lies on a 3-fold site of N, with 2 B at 1.44 Å and 1 Be at 1.58 Å. Those two atoms are 1.58 Å apart.", "largest_force_eV_per_Å": 0.02, "triplet_above_the_closed_shell_at_this_structure_and_k_point_eV": 5.12, "nearest_and_most_shifted_atoms": {"columns": "atom, x, y and z (Å from the defect's middle), Bader charge (e), and initial-state shift (eV; B 1s, Be 1s, N 1s and O 1s) from its own site in the perfect crystal, or for one of the defect's own atoms from its reference", "rows": ["O2 0.683 -0.394 0.000 -1.65 -2.24", "B3 0.607 -1.828 0.000 +2.26 +1.26", "B4 1.888 0.389 0.000 +2.25 +1.27", "N5 -0.662 1.924 0.000 -2.26 -1.40", "N6 -1.998 -0.388 0.000 -2.26 -1.41", "N7 1.851 -2.516 0.000 -2.23 +0.41", "N8 3.106 -0.345 0.000 -2.22 +0.42", "N9 -0.662 -2.490 0.000 -2.22 +0.28", "N10 1.828 1.818 0.000 -2.22 +0.30", "B11 -1.918 2.580 0.000 +2.22 -0.53", "B12 -3.194 0.371 0.000 +2.22 -0.54", "B13 -1.962 -1.785 0.000 +2.22 -0.39", "B14 0.567 2.590 0.000 +2.22 -0.37", "B15 3.105 -1.793 0.000 +2.22 +0.38", "N16 -3.177 1.833 0.000 -2.22 -0.34"]}, "references": {"Be_B(-1)": "One Be lies on a 3-fold site of B, with 3 N at 1.55 Å.", "O_N(+1)": "One O lies on a 3-fold site of N, with 3 B at 1.49 Å."}, "primitive_cell_Å": ["2.5040 0.0000 0.0000", "-1.2520 2.1685 0.0000", "0.0000 0.0000 6.6610"], "supercell_matrix": [[-2, 3, -1], [-2, 3, 1], [5, 3, -1]], "nearest_image_Å": 12.8}, "run_times": ["r²SCAN relaxation in VASP, with core levels and a triplet's single point, 3 runs (168 atoms): 281 to 354 s each on 16 vCPUs (AMD EPYC, Intel Xeon).", "r²SCAN relaxation of the perfect cell in VASP, with core levels (168 atoms): 107 s on 16 vCPUs (AMD EPYC).", "r²SCAN single point in VASP, and its Bader charges in critic2, 4 runs (168 atoms): 111 to 213 s each on 16 vCPUs (AMD EPYC, Intel Xeon).", "r²SCAN single points without a core hole and with each, in VASP, from a semilocal warm-up, 5 runs (168 atoms): 161 to 498 s each on 16 vCPUs (AMD EPYC, Intel Xeon).", "HSE06 single point without a core hole, in VASP, from a semilocal warm-up, 4 runs (168 atoms): 347 to 569 s each on 16 vCPUs (AMD EPYC, Intel Xeon).", "HSE06 single point with a core hole, in VASP, from a semilocal warm-up, 7 runs (168 atoms): 361 to 466 s each on 16 vCPUs (AMD EPYC, Intel Xeon).", "PBEsol single points without a core hole and with each, in VASP, from a semilocal warm-up, 5 runs (168 atoms): 116 to 187 s each on 16 vCPUs (AMD EPYC, Intel Xeon).", "PBEsol single point without a core hole, in VASP, from a semilocal warm-up (168 atoms): 57 s on 16 vCPUs (AMD EPYC)."]}